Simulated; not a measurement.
{"formula": "Mg3N2", "space_group": "Ia-3", "property": "Raman spectrum", "method": {"name": "harmonic modes at Γ, from force constants, Born charges and Raman tensors by perturbation theory in r²SCAN, with Placzek's formula for a powder's areas at 532 nm and 300 K, off resonance", "program": "The DFT code, with our own scripts for the modes, their symmetries and their areas", "known_error": "In our tests on 40 insulators, half of 110 measured Raman lines were met within 1.4%, and nine in ten within 7%; the line of largest area was the one that is measured strongest in 8 of 10 crystals (whose spectra we took from memory), and no efficiency was set against a measured one."}, "notes": ["Strongest means of largest area. Widths aren't calculated, and a narrow line may stand taller.", "Only a few kinds of bond are examined in naming a mode's motion, so it may also stretch others.", "The remaining notes are on the crystal's structure and ground state.", "The gap in r²SCAN is typically 20 to 30% too narrow, by our tests."], "caution": "Some of these results are doubtful; see the notes after them.", "structure": {"cell": {"a": 9.932}, "sites": [["Mg", "48e", 0.0978, 0.139, 0.6323], ["N", "8a", 0, 0, 0], ["N", "24d", 0.2808, 0, 0.25]], "relaxed_in": "r²SCAN", "starting_structure": "a calculated one from the Materials Project"}, "values": {"lines_allowed_by_symmetry": 22, "strongest_line_cm-1": 384, "strongest_line_percent_of_area": 65, "strongest_line_efficiency_1e-9_per_cm_per_sr": 460, "total_efficiency_1e-9_per_cm_per_sr": 710, "lines": [{"frequency_cm-1": 214, "symmetry": "Ag", "area_percent_of_strongest": 2, "kinetic_energy_and_motion": "Mg 94%"}, {"frequency_cm-1": 219, "symmetry": "Tg", "area_percent_of_strongest": 6, "kinetic_energy_and_motion": "Mg 89%"}, {"frequency_cm-1": 236, "symmetry": "Eg", "area_percent_of_strongest": 1, "kinetic_energy_and_motion": "Mg 95%"}, {"frequency_cm-1": 238, "symmetry": "Tg", "area_percent_of_strongest": 2, "kinetic_energy_and_motion": "Mg 87%"}, {"frequency_cm-1": 250, "symmetry": "Tg", "area_percent_of_strongest": "<1", "kinetic_energy_and_motion": "Mg 88%"}, {"frequency_cm-1": 256, "symmetry": "Tg", "area_percent_of_strongest": "<1", "kinetic_energy_and_motion": "Mg 96%"}, {"frequency_cm-1": 267, "symmetry": "Tg", "area_percent_of_strongest": 1, "kinetic_energy_and_motion": "Mg 81%, N 19%"}, {"frequency_cm-1": 272, "symmetry": "Eg", "area_percent_of_strongest": "<1", "kinetic_energy_and_motion": "Mg 94%"}, {"frequency_cm-1": 348, "symmetry": "Tg", "area_percent_of_strongest": 9, "kinetic_energy_and_motion": "Mg 88%"}, {"frequency_cm-1": 352, "symmetry": "Tg", "area_percent_of_strongest": "<1", "kinetic_energy_and_motion": "Mg 84%, N 16%"}, {"frequency_cm-1": 384, "symmetry": "Ag", "area_percent_of_strongest": 100, "kinetic_energy_and_motion": "Mg 90%"}, {"frequency_cm-1": 385, "symmetry": "Tg", "area_percent_of_strongest": 12, "kinetic_energy_and_motion": "Mg 79%, N 21%"}, {"frequency_cm-1": 430, "symmetry": "Tg", "area_percent_of_strongest": 3, "kinetic_energy_and_motion": "Mg 79%, N 21%"}, {"frequency_cm-1": 455, "symmetry": "Tg", "area_percent_of_strongest": 5, "kinetic_energy_and_motion": "N 63%, Mg 37%; stretches Mg–N"}, {"frequency_cm-1": 488, "symmetry": "Ag", "area_percent_of_strongest": "<1", "kinetic_energy_and_motion": "Mg 93%"}, {"frequency_cm-1": 488, "symmetry": "Eg", "area_percent_of_strongest": 2, "kinetic_energy_and_motion": "Mg 71%, N 29%"}, {"frequency_cm-1": 500, "symmetry": "Tg", "area_percent_of_strongest": "<1", "kinetic_energy_and_motion": "N 64%, Mg 36%; stretches Mg–N"}, {"frequency_cm-1": 509, "symmetry": "Tg", "area_percent_of_strongest": 1, "kinetic_energy_and_motion": "N 83%, Mg 17%; stretches Mg–N"}, {"frequency_cm-1": 522, "symmetry": "Ag", "area_percent_of_strongest": 3, "kinetic_energy_and_motion": "N 76%, Mg 24%; stretches Mg–N"}, {"frequency_cm-1": 534, "symmetry": "Eg", "area_percent_of_strongest": 3, "kinetic_energy_and_motion": "N 60%, Mg 40%; stretches Mg–N"}, {"frequency_cm-1": 589, "symmetry": "Tg", "area_percent_of_strongest": "<1", "kinetic_energy_and_motion": "N 85%; stretches Mg–N"}, {"frequency_cm-1": 626, "symmetry": "Tg", "area_percent_of_strongest": 3, "kinetic_energy_and_motion": "N 76%, Mg 24%; stretches Mg–N"}], "optical_modes_by_where_symmetry_allows_them": {"Raman": "4Ag + 4Eg + 14Tg", "infrared": "16Tu", "neither Raman nor infrared": "5Au + 5Eu"}, "mean_electronic_permittivity": 4.87}, "ground_state": {"method": "r²SCAN", "program": "dft", "energy_above_hull_meV_per_atom": 0, "magnetic_order": "none"}, "notes_on_the_results": {"notes": ["In the vibration at 384 cm⁻¹, with the largest move of an atom taken as 0.1 Å, the first-order changes of length include −0.02 to +0.05 Å for Mg–N (2.08 to 2.17 Å long, and changing most at 2.17).", "With a least direct gap of only 2.22 eV in r²SCAN, the Raman strengths are rough, and in our test a gap of 1.2 eV gave ZnO the wrong strongest line. They grow fast as a gap narrows, so any error in the gap shows in them, and a laser of 2.33 eV that is near the real gap, or above it, gives other strengths, by resonance.", "A separate calculation of its harmonic spectrum, by frozen waves, found no imaginary mode at its own wavevectors."]}, "run_times": {"this_property": ["r²SCAN DFPT Γ-point phonons, permittivity and Born charges with their ground state (40 atoms, 32 k-points, further k-points of its own for the field's response): 98 s on 16 vCPUs (AMD EPYC).", "r²SCAN DFPT Raman tensors and χ⁽²⁾ with their ground state (40 atoms, 3×3×3 k-mesh, 4×4×4 k-mesh for the density and further k-points of its own for the field's response): 3.2 min on 16 vCPUs (AMD EPYC).", "Together these used 77 vCPU-minutes."]}}